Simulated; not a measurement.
{"formula": "MoTeSe", "space_group": "R3m", "property": "one free layer's structure and bands, and the energy to peel it off the crystal", "method": {"name": "r²SCAN+rVV10", "program": "dft", "known_error": "In our tests its exfoliation energies lay within the wide scatter of measurements for three crystals and 35% under the one measurement for a fourth, the gaps of 11 monolayers were on average a fifth narrower than tunnelling spectra give on a substrate (which itself narrows them), and the ionisation energies of three dichalcogenides were within 0.15 eV of the usual values on a substrate, so that with the narrow gaps their affinities came out 0.4 to 0.6 eV too large, while wide-gap BN's ionisation energy was 1.5 eV too small."}, "notes": ["A layer's two faces differ, and the crystal's layers all point one way, so the free layer's energy includes that of the field across it, which the crystal lacks.", "The layer is polar, so its ionisation energies and affinities are for its lower face and then its upper one, by the heights in its structure.", "The layer's values leave out spin–orbit coupling, which can narrow a gap by several tenths of an eV, and move its edges, where they have Te states.", "The shortest contact between the crystal's layers is Te–Se.", "The layer was relaxed with about 14 Å of vacuum between its images, keeping its symmetry, and wasn't tested for distortions or unstable vibrations. Its cell is converged to about 0.3% by its stress, with any steps made between relaxations in fixed cells.", "The space group and the ground state are the bulk crystal's, as are the sizes of the errors in the later notes, though their warnings about the method hold for the layer too.", "The remaining notes are on the crystal's structure and ground state.", "Without spin–orbit coupling, a narrow gap in r²SCAN+rVV10 of a compound of Sb, Te, Hg or Tl can be too wide as well as too narrow."], "caution": "Some of these results are doubtful; see the notes after them.", "values": {"exfoliation_energy_meV_per_Å2": 24.4, "exfoliation_energy_meV_per_atom": 83, "layer_band_gap_eV": 1.37, "layer_gap_is_direct": true, "layer_valence_top_at": "K", "layer_conduction_bottom_at": "K", "layer_ionisation_energy_eV": [5.76, 4.98], "layer_electron_affinity_eV": [4.39, 3.61], "layer_step_in_vacuum_level_eV": 0.79, "layer_magnetic_order": "none", "layer_thickness_between_outermost_nuclei_Å": 3.45, "layer_strain_when_freed_percent": 0.0, "layer_spacing_in_the_crystal_Å": 6.78, "shortest_contact_between_layers_Å": 3.87}, "structure": {"free_layer": {"layer_group_in_its_standard_setting": "p3m1", "cell": {"a": 3.426, "b": 3.426, "gamma": 120.0}, "columns": ["element", "x", "y", "height_Å"], "atoms": [["Mo", 0.0, 0.0, -0.123], ["Te", 0.3333, 0.6667, 1.725], ["Se", 0.3333, 0.6667, -1.725]], "relaxed_in": "r²SCAN+rVV10"}, "bulk_crystal": {"cell": {"a": 3.426, "c": 20.349}, "sites": [["Mo", "3a", 0, 0, 0], ["Te", "3a", 0, 0, 0.4245], ["Se", "3a", 0, 0, 0.2547]], "relaxed_in": "r²SCAN+rVV10", "starting_structure": "a calculated one from the Open Quantum Materials Database"}}, "ground_state": {"method": "r²SCAN+rVV10", "program": "dft", "energy_above_hull_meV_per_atom": 25, "magnetic_order": "none"}, "notes_on_the_results": {"notes": ["Where the edges lie is less sure than the gap, since other valleys may come close.", "The layer's gap in HSE06 isn't given, since that is set up only for a layer with a gap of its own whose two faces' vacuum levels differ by under 0.5 eV.", "In the DFT code's r²SCAN+rVV10, with no dipole correction, the layer's gap is 1.24 eV with spin–orbit coupling and 1.37 eV without. Without the dipole correction, the field of the layer's images can move both these results, so neither can be set against the 1.37 eV that it has with that correction.", "The gap with spin–orbit coupling isn't given as a value, since its run lacks a dipole correction."]}, "run_times": {"this_property": ["r²SCAN+rVV10 single point, 7 runs (3 atoms): from 6 s (49 k-points, cell with vacuum) to 16 s (486 k-points) on 4 vCPUs (AMD EPYC), summing to 69 s.", "r²SCAN+rVV10 relaxation in a fixed cell, 2 runs (3 atoms, 81 k-points, cell with vacuum, 5 steps): 9 to 11 s each on 4 vCPUs (AMD EPYC).", "r²SCAN+rVV10 single point with band energies, 4 runs (3 atoms, 49 k-points, cell with vacuum): from 7 s (bands at 6 k-points) to 12 s (bands at 39 k-points) on 4 vCPUs (AMD EPYC), summing to 36 s.", "r²SCAN+rVV10+SOC single point with band energies (3 atoms, 36 k-points, bands at 10 k-points, cell with vacuum): 11 s on 4 vCPUs (AMD EPYC).", "r²SCAN+rVV10+SOC single point with band energies (3 atoms, 36 k-points, with a search for the band edges over many further k-points, cell with vacuum): 10 s on 16 vCPUs (AMD EPYC).", "Together these used 12 vCPU-minutes."]}}